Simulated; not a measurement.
{"title": "Selective deposition: the packing of a layer of AcOH [acetic acid] on bare Cu(111)", "series": [{"series": "Selective deposition: a layer of AcOH [acetic acid] on each surface", "what_changes": "the surface"}, {"series": "Selective deposition: a layer of each inhibitor on bare Cu(111)", "what_changes": "the inhibitor"}], "layer": "a layer of C₂H₃O₂ from AcOH, held by O–Cu bonds", "equation": "AcOH → C₂H₃O₂* + ½ H₂", "notation": "A star marks what is bound to the surface.", "method": {"slab": "The slab was cut from the bulk crystal, with 4 atomic layers. The lowest 2 are held at the bulk's places. Its pattern was then repeated in a wider cell. For this record DFT relaxed all but the 54 held atoms of the slab's 108 (Cu₁₀₈), in a periodic cell of 13.08 by 13.08 Å at 120° (1.48 nm²) that is 22.5 Å high.", "dft": "Plane-wave PAW DFT, with a cutoff of 540 eV (around which the plane waves fade out), a 2×2 mesh of k-points shifted from Γ by 0.5 and 0.5 of a step, Gaussian smearing of 0.2 eV and a dipole correction. Each gas is one molecule in a box, at the same cutoff. Structures were converged on r²SCAN+rVV10's own forces, nearly always to 0.04 eV/Å, and to 0.1 unless a doubt says otherwise, by our optimiser, in which a learned potential only chooses the next point. Each energy is then a single point with a search for lower electronic states, magnetic ones included. The values in optB88-vdW, rev-vdW-DF2 and RPBE are such single points on r²SCAN+rVV10's structures, and not those methods' own minima or saddles. RPBE has no dispersion term, so can put a state that dispersion binds, as it does a large adsorbed molecule, far too high.", "form": "Its form is the product of a first reaction on the clean face: scission of its O–H bond. Our rule on r²SCAN+rVV10's rates picked it as the likeliest to last, of the forms that were calculated. The hydrogen that it leaves on the face is taken to go as H₂, with no barrier calculated. The fragment may well go on to lose more, which this layer leaves out.", "search": "Molecules were added one at a time, from 1077 starts in all, which the potential PET-MAD (PET-MAD-S 1.6, learned from r²SCAN without spin), with D3(BJ) added, relaxed and ranked. The molecules could change their sites, and evenly spaced starts were tried too. The best were also annealed from 450 K with a second learned potential. At each listed coverage DFT took a few steps from the best few of each search, and relaxed the lowest. A lower packing may exist."}, "known_errors": ["This method's transition states missed our check against measurements: r²SCAN+rVV10 put 18 of 19, mostly of small molecules on silicon and metals, lower against the gas than experiments do, and was off by 0.38 eV on average (76% of their mean size, or 3.7 decades in a rate at 250 °C), and rev-vdW-DF2 by 0.30 eV (59%). A second check judged r²SCAN+rVV10's mean errors by pass marks that we fixed beforehand. Its measurements are mostly of small molecules, and its desorptions mostly of weakly bound ones, near 200 K. The 55 free-energy barriers to desorption from metals were 22% off, mostly too high, which passes, but is no better than guessing one value for all (rev-vdW-DF2 was 30% off, mostly too low, and misses). Without Au and Ag r²SCAN+rVV10's error is 32%, which would miss. The 31 on bare oxides and graphite were 18% off, which passes (rev-vdW-DF2 was 29% off, and misses). The 20 prefactors of desorption were 1.5 decades off, mostly too high, which only just passes, but is no better than guessing one value for all. The 16 free-energy barriers to a first reaction on metals were 26% off, mostly too low, which misses (rev-vdW-DF2 was 26% off, mostly too low, and misses). The 14 free-energy barriers to a layer's decomposition on metals were 51% off, mostly too high, which misses, and is no better than guessing one value for all (rev-vdW-DF2 was 50% off, and misses). The worst was four times too high, in a perfect layer that left its fragments no free site, and 3 more layers gave no value. The 10 chances that a precursor reacts at a collision were 4.2 decades off, too high in 8, which misses, and is no better than guessing one value for all (rev-vdW-DF2 was 4.0 decades off, too high in 8, and misses). About half of those references are our estimates from the dose that saturates a face, whereas the calculation is for its best site. The 12 chances that H₂ or CH₄ reacts at a collision with a metal were 1.6 decades off, too high in 12, which passes (rev-vdW-DF2 was 1.0 decades off, too high in 10, and passes). The 43 full layers' densities were 27% off, which misses. On metals the outcome was right for 42 of 43 molecules that react on heating, and 18 of 27 that leave whole, which misses. Another 5 of its slowest cases hadn't ended. No rate was checked for a precursor of Mo, Ru or Hf, on a native oxide, or for any precursor on a layer.", "Of 30 random early layers that were searched again, twice as hard and from another seed, 28 (nine on conductors) were compared in r²SCAN+rVV10, as the other two had since been given another form. The full layer's count changed in 10 (36%), by one molecule in seven and by two in three, so its density is rough. At the same coverage the mean energy of adding moved by 0.05 eV on average (4% of its mean size), either way. The first molecule's moved by over 0.1 eV in five, and by 0.69 eV (32%) at most.", "Every molecule takes one form, that of the first on the clean face, and counts only if it lies about as close to the face as that. Later reactions, such as further bonds to the face or cross-links, are left out, as are the barriers to adding each molecule. The cell holds a whole number of molecules, so the density comes in steps of 0.67 per nm². A real layer has disorder and gaps that so small a cell can't show.", "Energies are electronic ones, extrapolated to no smearing, with no zero-point, thermal or entropy terms and no spin–orbit coupling. They hold for this slab and coverage, and the slab's size wasn't varied for this case.", "These are calculated steps on ideal slabs, and no forecast of whether or where a film grows, even where the methods agree. A rule that we built on such steps called 22 of 50 published cases of selective deposition rightly (44%), where always saying “no selectivity” gets 25."], "coverages": {"about": "An energy of adding is the equation's, for each molecule that was added since the row before, and is negative where that is favourable. Heights are those of each molecule's top atom above the clean face's four highest heavy atoms. The hidden share and the widest opening (a circle's diameter) are of the molecules' van der Waals spheres, seen from straight above. The spacing is the mean distance to the nearest molecule's foot. Charges are Bader's, for each molecule's largest fragment. All but the energies are r²SCAN+rVV10's.", "in_order": [{"molecules": 0, "per_nm2": 0.0, "dipole_e_Å": 0.01, "work_function_eV": 4.95}, {"molecules": 1, "per_nm2": 0.7, "energy_of_adding_eV": {"r²SCAN+rVV10": -0.81, "rev-vdW-DF2": -0.52, "optB88-vdW": -0.62, "RPBE": 0.19}, "bonds_to_the_face": {"O–Cu": {"for_each_molecule": 2.0, "mean_Å": 1.96}}, "heights_Å": [4.5], "spacing_Å": 13.1, "hidden_share": 0.11, "widest_opening_Å": 10.7, "charge_e": -0.65, "dipole_e_Å": 0.27, "work_function_eV": 4.63}, {"molecules": 2, "per_nm2": 1.3, "bonds_to_the_face": {"O–Cu": {"for_each_molecule": 2.0, "mean_Å": 1.96}}, "heights_Å": [4.5, 4.5], "spacing_Å": 3.7, "hidden_share": 0.21, "widest_opening_Å": 9.0, "charge_e": -0.65, "dipole_e_Å": 0.47, "work_function_eV": 4.41}, {"molecules": 3, "per_nm2": 2.0, "bonds_to_the_face": {"O–Cu": {"for_each_molecule": 2.0, "mean_Å": 1.96}}, "heights_Å": [4.5, 4.5, 4.5], "spacing_Å": 3.8, "hidden_share": 0.3, "widest_opening_Å": 7.6, "charge_e": -0.64, "dipole_e_Å": 0.6, "work_function_eV": 4.23}, {"molecules": 4, "per_nm2": 2.7, "bonds_to_the_face": {"O–Cu": {"for_each_molecule": 2.0, "mean_Å": 1.97}}, "heights_Å": [4.5, 4.5, 4.5, 4.5], "spacing_Å": 3.9, "hidden_share": 0.41, "widest_opening_Å": 7.5, "charge_e": -0.64, "dipole_e_Å": 0.76, "work_function_eV": 4.05}, {"molecules": 6, "per_nm2": 4.0, "bonds_to_the_face": {"O–Cu": {"for_each_molecule": 2.2, "mean_Å": 2.0}}, "heights_Å": [4.5, 4.5, 4.5, 4.5, 4.5, 4.5], "spacing_Å": 3.8, "hidden_share": 0.62, "widest_opening_Å": 5.7, "charge_e": -0.65, "dipole_e_Å": 1.0, "work_function_eV": 3.74}, {"molecules": 7, "per_nm2": 4.7, "bonds_to_the_face": {"O–Cu": {"for_each_molecule": 2.6, "mean_Å": 2.06}}, "heights_Å": [4.5, 4.5, 4.5, 4.5, 4.5, 4.5, 4.6], "spacing_Å": 3.7, "hidden_share": 0.74, "widest_opening_Å": 4.2, "charge_e": -0.66, "dipole_e_Å": 1.21, "work_function_eV": 3.47}, {"molecules": 8, "per_nm2": 5.4, "bonds_to_the_face": {"O–Cu": {"for_each_molecule": 2.8, "mean_Å": 2.08}}, "heights_Å": [4.5, 4.5, 4.5, 4.5, 4.5, 4.5, 4.5, 4.6], "spacing_Å": 3.9, "hidden_share": 0.83, "widest_opening_Å": 1.9, "charge_e": -0.66, "dipole_e_Å": 1.36, "work_function_eV": 3.27}, {"molecules": 9, "per_nm2": 6.1, "bonds_to_the_face": {"O–Cu": {"for_each_molecule": 2.6, "mean_Å": 2.05}}, "heights_Å": [4.5, 4.5, 4.5, 4.5, 4.5, 4.5, 4.5, 4.5, 4.5], "spacing_Å": 3.7, "hidden_share": 0.93, "widest_opening_Å": 1.4, "charge_e": -0.65, "dipole_e_Å": 1.32, "work_function_eV": 3.31}, {"molecules": 10, "per_nm2": 6.7, "is": "the full layer", "bonds_to_the_face": {"O–Cu": {"for_each_molecule": 2.2, "mean_Å": 2.01}}, "heights_Å": [4.4, 4.4, 4.5, 4.5, 4.5, 4.5, 4.5, 4.5, 4.5, 4.6], "spacing_Å": 3.3, "hidden_share": 0.97, "widest_opening_Å": 0.6, "charge_e": -0.64, "dipole_e_Å": 1.24, "work_function_eV": 3.41}, {"molecules": 11, "per_nm2": 7.4, "is": "one more than the full layer", "bonds_to_the_face": {"O–Cu": {"for_each_molecule": 2.5, "mean_Å": 2.04}}, "heights_Å": [4.3, 4.3, 4.4, 4.4, 4.4, 4.5, 4.5, 4.5, 4.5, 4.6, 4.7], "spacing_Å": 3.3, "hidden_share": 0.99, "widest_opening_Å": 0.4, "charge_e": -0.63, "dipole_e_Å": 1.13, "work_function_eV": 3.56}]}, "full_layer": {"criterion": "By our own criterion the layer is full once further molecules would each gain over 0.5 eV less than the first, on average. That is the least limit that we use.", "molecules": 10, "per_nm2": 6.7, "count_by_each_method_among_the_listed_coverages": {"r²SCAN+rVV10": 10, "rev-vdW-DF2": 10, "optB88-vdW": 10, "RPBE": 8}}, "values": [{"quantity": "the energy of adding the first molecule", "eV": {"r²SCAN+rVV10": -0.81, "rev-vdW-DF2": -0.52, "optB88-vdW": -0.62, "RPBE": 0.19}, "agreement": "The slab's 3 methods with dispersion agree on the sign, and span 0.29 eV, or 36% of r²SCAN+rVV10's value. RPBE, without dispersion, has the opposite sign to r²SCAN+rVV10."}, {"quantity": "the mean energy of adding a molecule, up to the full layer", "eV": {"r²SCAN+rVV10": -0.89, "rev-vdW-DF2": -0.56, "optB88-vdW": -0.72, "RPBE": 0.5}, "agreement": "The slab's 3 methods with dispersion agree on the sign, and span 0.33 eV, or 37% of r²SCAN+rVV10's value. RPBE, without dispersion, has the opposite sign to r²SCAN+rVV10."}], "notes": ["On a 3×3 mesh of k-points, r²SCAN+rVV10 moves the first molecule's energy by -0.01 eV (2%).", "On a 3×3 mesh of k-points, r²SCAN+rVV10 moves the full layer's mean energy by +0.00 eV (0%)."], "structure": {"about": "The full layer as r²SCAN+rVV10 relaxed it, in Å, without the hydrogens on carbon. The vacuum lies along +z.", "cell_in_the_plane": [[13.08, 0.0], [-6.54, 11.33]], "molecules": ["C 2.35 8.78 16.15; C 2.42 8.75 14.65; O 2.51 7.63 14.10; O 2.34 9.87 14.06", "C 5.70 4.85 16.06; C 5.56 5.02 14.58; O 4.87 5.96 14.13; O 6.17 4.16 13.84", "C 6.05 9.11 16.22; C 6.11 9.22 14.72; O 7.13 9.76 14.20; O 5.13 8.75 14.09", "C 8.35 2.60 16.03; C 8.63 2.75 14.57; O 9.03 3.84 14.12; O 8.41 1.71 13.85", "C 11.57 1.35 16.21; C 11.50 1.35 14.71; O 11.56 2.46 14.12; O 11.38 0.22 14.15", "C -0.67 6.52 16.01; C -0.90 6.30 14.55; O -1.62 5.37 14.15; O -0.32 7.14 13.76", "C 2.25 0.70 16.21; C 2.05 0.64 14.72; O 1.06 1.24 14.21; O 2.93 0.00 14.08", "C 2.29 4.29 16.08; C 2.16 3.90 14.64; O 3.10 3.25 14.10; O 1.11 4.29 14.05", "C -0.64 11.24 16.12; C -0.89 11.30 14.64; O -1.03 12.44 14.11; O -0.89 10.20 14.03", "C 8.98 6.93 16.05; C 8.76 7.37 14.63; O 9.64 8.10 14.10; O 7.72 6.93 14.05"], "atoms_of_the_face_that_they_are_bonded_to": "Cu -1.52 5.03 12.17; Cu -1.46 2.52 12.17; Cu 0.73 3.79 12.16; Cu 0.75 1.25 12.25; Cu 2.94 2.55 12.20; Cu 5.12 3.75 12.09; Cu 7.24 4.98 12.13; Cu -5.83 10.01 12.24; Cu 2.92 -0.04 12.15; Cu 5.11 1.24 12.18; Cu 9.41 3.80 12.14; Cu -3.62 8.75 12.20; Cu -1.43 10.04 12.14; Cu 9.42 1.25 12.12; Cu -1.44 7.54 12.07; Cu 2.86 10.05 12.16; Cu 11.59 0.00 12.21; Cu 0.71 6.30 12.11; Cu 2.85 7.52 12.16; Cu 5.06 8.78 12.16; Cu 5.02 6.27 12.16; Cu 7.27 7.47 12.16"}, "run_times": ["search for a layer's packing with the learned potential PET-MAD and D3(BJ), 12 runs (115 to 192 atoms): 154 to 1,366 s each on 32 vCPUs (AMD EPYC, Intel Xeon).", "r²SCAN+rVV10 relaxation, with the learned potential PET-MAD choosing the steps, 3 runs (108 to 171 atoms): 71 to 229 s each on 16 vCPUs (AMD EPYC).", "r²SCAN+rVV10 single point, with a search for lower electronic states, 13 runs (108 to 185 atoms): 797 to 1,441 s each on 16 vCPUs (AMD EPYC, Intel Xeon).", "anneals by molecular dynamics, and relaxations with a learned potential, and not DFT, 10 runs (115 to 185 atoms): 43 to 103 s each on one shared H100.", "r²SCAN+rVV10 start of a relaxation, with the learned potential PET-MAD choosing the steps, 49 runs (115 to 185 atoms): 130 to 342 s each on 16 vCPUs (AMD EPYC).", "r²SCAN+rVV10 relaxation of a molecule in the DFT code, with the learned potential PET-MAD choosing the steps, 2 runs (2 to 8 atoms): 11 to 28 s each on 8 vCPUs (AMD EPYC).", "r²SCAN+rVV10 single point of a molecule in the DFT code, with a search for lower electronic states, 2 runs (2 to 8 atoms): 20 to 28 s each on 8 vCPUs (AMD EPYC).", "search for a layer's weakest molecule with the learned potential PET-MAD and D3(BJ) (178 atoms): 193 s on 16 vCPUs (AMD EPYC).", "rev-vdW-DF2 single point, with a search for lower electronic states, 12 runs (108 to 185 atoms): 454 to 925 s each on 16 vCPUs (AMD EPYC, Intel Xeon).", "optB88-vdW single point, with a search for lower electronic states, 12 runs (108 to 185 atoms): 438 to 739 s each on 16 vCPUs (AMD EPYC).", "RPBE single point, with a search for lower electronic states, 12 runs (108 to 185 atoms): 435 to 712 s each on 16 vCPUs (AMD EPYC, Intel Xeon).", "rev-vdW-DF2 single point of a molecule in the DFT code, with a search for lower electronic states, 2 runs (2 to 8 atoms): 15 to 18 s each on 8 vCPUs (AMD EPYC).", "optB88-vdW single point of a molecule in the DFT code, with a search for lower electronic states, 2 runs (2 to 8 atoms): 16 s each on 8 vCPUs (AMD EPYC).", "RPBE single point of a molecule in the DFT code, with a search for lower electronic states, 2 runs (2 to 8 atoms): 9 to 12 s each on 8 vCPUs (AMD EPYC).", "r²SCAN+rVV10 single point, with a search for lower electronic states, 3 runs (108 to 178 atoms): 727 to 745 s each on 32 vCPUs (AMD EPYC, Intel Xeon)."]}